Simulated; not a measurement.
{"material": "ZrO2 with Sc on 6.25% of the cation sites and compensating vacancies on 1.56% of the O sites, as a (001) film at 0% biaxial strain", "wanted": "its permittivity, stiffness and piezoelectric constants", "series": ["Fluorite oxides with 2 Sc on cation sites and 1 anion vacancy, in a cell of 32 formula units, as a (001) film at 0% strain: the host changes", "ZrO2 with 2 X on cation sites and 1 anion vacancy, in a cell of 32 formula units, as a (001) film at 0% strain: the element X changes", "ZrO2 with 2n Sc on cation sites and n anion vacancies, in a cell of 32 formula units, as a (001) film at 0% strain: the number n changes", "ZrO2 with 2 Sc on cation sites and 1 anion vacancy, in a cell of 32 formula units, as a (001) film: the strain changes"], "method": "Plane-wave PAW DFT in our DFT code, at 0 K, in a neutral periodic cell of 32 formula units, Zr30Sc2O63, with a smooth cutoff centred at 570 eV (510 in HSE06). Structures were searched with the learned potential PET-MAD, and relaxed on the forces of r²SCAN+rVV10. The cations are in one fixed quasi-random arrangement. Vacancies and guest anions are on the lowest sites that a search of each stress-free phase found. The search for the tetragonal phase leans against forms in which Hf and Zr lose their eighth bond, so such a form can lie lower. The film is a bulk cell with no surfaces, whose plane is held at this strain from the same composition's stress-free polar phase (positive is tensile). It can stretch and shear out of that plane. The other phases are clamped to that plane, each in the lowest of the orientations that fit it best. One that wasn't found may last in an orientation that fits less well. Values in r²SCAN, PBEsol and LDA are each relaxed again in that functional, on its own lattice. Gaps are between the last filled and the first empty level on four k-points that include Γ, after a search for lower electronic states, and HSE06's are on the r²SCAN+rVV10 structures. Optical permittivities and Born charges are by perturbation theory, on k-points that our DFT code refines. The ions' harmonic response, the stiffness and the Berry phases are by finite differences on the k-point (¼, ¼, ¼).", "definitions": "Permittivities are relative and at fixed strain, stiffnesses are at fixed field, and piezoelectric constants are the proper ones. All are those of one domain, with no part from moving walls, hopping defects or a change of phase. Axes 1, 2 and 3 are x, y and z, which lie along or near each cell's a, b and c. In the polar phase a is the long axis, and c points along the polarisation as counted from the fluorite structure. The tetragonal phase has a cell like the fluorite's, and its fourfold axis is that of its largest shift, which is usually a. d33f is along the normal of the film, with the plane across it clamped. A mean is a third of the trace. Stiffnesses are the slopes of the stress in the strained state, and C13 is that of σ3. The effective polar frequency is that at which one vibration with all the Born charges' strength would give the ions' part of the permittivity. The shifts are means along axis 3, for a field or a strain along it, and linearity is tested only there. Coordinations are Hoppe's effective ones.", "known_errors": ["Mean errors of r²SCAN+rVV10 against measurements at room temperature, with marks that were set beforehand: monoclinic and polar fluorites' static permittivity, 17% on 4 values (mark 25%); bulk yttria-stabilised zirconia's static permittivity, 21% on 4 values (mark 20%) and 44% on 1 change with doping, which misses; doped tetragonal and cubic films' static permittivity, 41% on 6 values (mark 25%), which misses; yttria-stabilised zirconia's optical permittivity, 9% on 1 value (mark 10%).", "For HfO2 and its alloys alone, the sizes were off by these amounts: static permittivity −31 to +145% (8 values).", "For ZrO2 and its alloys alone, the sizes were off by these amounts: static permittivity −11 to +27% (6 values); optical permittivity +9% (1 value).", "Laboratories differ by up to about half on these permittivities. Stiffnesses, piezoelectric constants, strained films and uncompensated vacancies weren't checked against measurements.", "Against denser k-meshes, in one or two doped cells, the semilocal permittivities, stiffnesses and e33 moved by 0.2% at most, and the shears' e by under 2%, but the one k-point splits tetragonal HfO2's two equal principal values by up to 6%.", "In 16 polar cells VASP, along our DFT code's patterns of shifts, differed on average by 2.9% in the ions' part of ε33, 3.7% in e33 and 0.6% in C33.", "In 3 doped hafnias, the standard deviation between two or three quasi-random arrangements was 0 to 2% in the monoclinic phase's mean static permittivity, 1 to 5% in the polar one's, 18 to 39% in the tetragonal one's and 7 to 43% in e33.", "In 5 doped zirconias, the standard deviation between two or three quasi-random arrangements was 0 to 1% in the monoclinic phase's mean static permittivity, 1 to 10% in the polar one's, 2 to 7% in the tetragonal one's and 3 to 32% in e33."], "phases": {"polar orthorhombic (Pca2₁)": {"mean_static_permittivity": {"r²SCAN+rVV10": 24.8, "r²SCAN": 25.6, "PBEsol": 26.1, "LDA": 24.5}, "static_permittivity_normal_to_the_film": {"r²SCAN+rVV10": 27.3, "r²SCAN": 28.1, "PBEsol": 28.1, "LDA": 26.5}, "static_permittivity_11_22_33": {"r²SCAN+rVV10": [21.1, 26.1, 27.3], "r²SCAN": [21.6, 27.1, 28.1], "PBEsol": [22.3, 28.0, 28.1], "LDA": [21.0, 26.0, 26.5]}, "mean_optical_permittivity": {"r²SCAN+rVV10": 5.0, "r²SCAN": 4.98, "PBEsol": 5.45, "LDA": 5.44}, "e33_C_per_m2": {"r²SCAN+rVV10": -1.43, "r²SCAN": -1.26, "PBEsol": -1.36, "LDA": -1.57}, "e31_C_per_m2": {"r²SCAN+rVV10": -1.36, "r²SCAN": -1.62, "PBEsol": -1.28, "LDA": -0.88}, "e32_C_per_m2": {"r²SCAN+rVV10": -1.72, "r²SCAN": -1.71, "PBEsol": -1.63, "LDA": -1.57}, "e15_C_per_m2": {"r²SCAN+rVV10": -0.2, "r²SCAN": -0.25, "PBEsol": -0.21, "LDA": -0.13}, "e24_C_per_m2": {"r²SCAN+rVV10": 0.71, "r²SCAN": 0.71, "PBEsol": 0.75, "LDA": 0.77}, "d33f_pm_per_V": {"r²SCAN+rVV10": -3.77, "r²SCAN": -3.31, "PBEsol": -3.71, "LDA": -4.14}, "C11_C22_C33_GPa": {"r²SCAN+rVV10": [364, 380, 378], "r²SCAN": [343, 378, 381], "PBEsol": [353, 367, 366], "LDA": [387, 386, 379]}, "C23_C13_C12_GPa": {"r²SCAN+rVV10": [127, 112, 145], "r²SCAN": [126, 103, 134], "PBEsol": [126, 112, 143], "LDA": [134, 129, 163]}, "C44_C55_C66_GPa": {"r²SCAN+rVV10": [81, 82, 115], "r²SCAN": [79, 76, 110], "PBEsol": [76, 77, 109], "LDA": [80, 85, 118]}, "gap_eV": {"r²SCAN+rVV10": 3.79, "r²SCAN": 3.86, "PBEsol": 3.41, "LDA": 3.37, "HSE06": 4.92}, "lattice_constants_A": {"r²SCAN+rVV10": [5.26, 5.06, 5.094], "r²SCAN": [5.276, 5.071, 5.107], "PBEsol": [5.246, 5.05, 5.081], "LDA": [5.201, 5.015, 5.041]}, "what_explains_them_in_r²SCAN+rVV10": {"angles_deg": [89.9, 89.8, 90.0], "volume_per_cation_site_A3": 33.89, "density_g_per_cm3": 5.871, "by_element": {"Sc": {"coordination": 6.2, "bond_A": 2.139, "bader_charge_e": 2.12, "mean_born_charge_e": 3.95, "shift_against_O_pm_per_MV_per_cm": 1.11, "shift_against_O_pm_per_percent_of_strain": -1.39}, "Zr": {"coordination": 6.7, "bond_A": 2.143, "bader_charge_e": 2.69, "mean_born_charge_e": 5.35, "shift_against_O_pm_per_MV_per_cm": 0.92, "shift_against_O_pm_per_percent_of_strain": -1.07}, "O": {"coordination": 3.4, "bond_A": 2.142, "bader_charge_e": -1.35, "mean_born_charge_e": -2.67}}, "mean_stress_in_the_plane_GPa": 0.0, "anions'_mean_polar_shift_A": 0.272, "vacancies'_and_guest_anions'_sites": [{"what": "anion vacancy", "bonded_sites": ["Sc", "Zr", "Zr"], "nearest_dopant_A": 2.0}], "effective_polar_frequency_per_cm": 305, "ions'_part_of_the_permittivity_33": {"linear": 22.4, "between fields of ±1 MV/cm": 22.4}, "with_the_ions_clamped": {"e33_C_per_m2": 0.62, "C33_GPa": 420}, "ions'_part_of_e33_C_per_m2": {"linear": -2.05, "between strains of ±0.5%": -2.05}}}, "tetragonal (P4₂/nmc)": {"orientation": "It has its fourfold axis in the film's plane.", "mean_static_permittivity": {"r²SCAN+rVV10": 48.9, "r²SCAN": 57.4, "PBEsol": 54.8, "LDA": 43.0}, "static_permittivity_normal_to_the_film": {"r²SCAN+rVV10": 63.0, "r²SCAN": 74.9, "PBEsol": 70.8, "LDA": 53.4}, "static_permittivity's_principal_values": {"r²SCAN+rVV10": [19.0, 59.4, 68.2], "r²SCAN": [18.9, 69.7, 83.6], "PBEsol": [20.3, 66.3, 78.0], "LDA": [20.6, 51.9, 56.4]}, "mean_optical_permittivity": {"r²SCAN+rVV10": 5.03, "r²SCAN": 5.01, "PBEsol": 5.5, "LDA": 5.5}, "gap_eV": {"r²SCAN+rVV10": 4.36, "r²SCAN": 4.4, "PBEsol": 3.93, "LDA": 3.93, "HSE06": 5.49}, "lattice_constants_A": {"r²SCAN+rVV10": [5.26, 5.06, 5.073], "r²SCAN": [5.276, 5.071, 5.086], "PBEsol": [5.246, 5.05, 5.059], "LDA": [5.201, 5.015, 5.015]}, "share_of_Hf_and_Zr_with_eight_bonds_of_those_that_vacancies_allow": {"r²SCAN+rVV10": 1.0, "r²SCAN": 1.0, "PBEsol": 1.0, "LDA": 1.0}, "what_explains_them_in_r²SCAN+rVV10": {"angles_deg": [89.8, 89.9, 90.0], "volume_per_cation_site_A3": 33.76, "density_g_per_cm3": 5.895, "by_element": {"Sc": {"coordination": 5.9, "bond_A": 2.133, "bader_charge_e": 2.12, "mean_born_charge_e": 3.97, "shift_against_O_pm_per_MV_per_cm": 2.23}, "Zr": {"coordination": 6.5, "bond_A": 2.15, "bader_charge_e": 2.69, "mean_born_charge_e": 5.4, "shift_against_O_pm_per_MV_per_cm": 2.37}, "O": {"coordination": 3.3, "bond_A": 2.149, "bader_charge_e": -1.35, "mean_born_charge_e": -2.7}}, "mean_stress_in_the_plane_GPa": 1.8, "anions'_mean_tetragonal_shift_along_a_b_c_A": [0.27, 0.0, 0.0], "vacancies'_and_guest_anions'_sites": [{"what": "anion vacancy", "bonded_sites": ["Sc", "Zr", "Zr", "Zr"], "nearest_dopant_A": 2.1}], "effective_polar_frequency_per_cm": 206, "ions'_part_of_the_permittivity_33": {"linear": 57.8, "between fields of ±1 MV/cm": 57.5}}}, "monoclinic (P2₁/c)": {"orientation": "It has its long axis (when stress-free) along the film's normal and its twofold axis in the film's plane.", "mean_static_permittivity": {"r²SCAN+rVV10": 19.4, "r²SCAN": 19.8, "PBEsol": 20.2, "LDA": 19.0}, "static_permittivity_normal_to_the_film": {"r²SCAN+rVV10": 16.4, "r²SCAN": 16.8, "PBEsol": 17.1, "LDA": 16.1}, "static_permittivity's_principal_values": {"r²SCAN+rVV10": [16.2, 20.7, 21.2], "r²SCAN": [16.6, 21.4, 21.5], "PBEsol": [16.8, 21.6, 22.2], "LDA": [15.9, 20.2, 21.0]}, "mean_optical_permittivity": {"r²SCAN+rVV10": 4.86, "r²SCAN": 4.82, "PBEsol": 5.27, "LDA": 5.26}, "gap_eV": {"r²SCAN+rVV10": 3.89, "r²SCAN": 3.95, "PBEsol": 3.49, "LDA": 3.44, "HSE06": 5.01}, "lattice_constants_A": {"r²SCAN+rVV10": [5.26, 5.06, 5.286], "r²SCAN": [5.276, 5.071, 5.315], "PBEsol": [5.246, 5.05, 5.288], "LDA": [5.201, 5.015, 5.241]}, "what_explains_them_in_r²SCAN+rVV10": {"angles_deg": [81.4, 90.0, 90.0], "volume_per_cation_site_A3": 34.78, "density_g_per_cm3": 5.722, "by_element": {"Sc": {"coordination": 6.2, "bond_A": 2.128, "bader_charge_e": 2.11, "mean_born_charge_e": 3.9, "shift_against_O_pm_per_MV_per_cm": 0.5}, "Zr": {"coordination": 6.6, "bond_A": 2.137, "bader_charge_e": 2.68, "mean_born_charge_e": 5.27, "shift_against_O_pm_per_MV_per_cm": 0.47}, "O": {"coordination": 3.4, "bond_A": 2.137, "bader_charge_e": -1.34, "mean_born_charge_e": -2.63}}, "mean_stress_in_the_plane_GPa": -0.9, "vacancies'_and_guest_anions'_sites": [{"what": "anion vacancy", "bonded_sites": ["Sc", "Zr", "Zr"], "nearest_dopant_A": 2.0}], "effective_polar_frequency_per_cm": 351, "ions'_part_of_the_permittivity_33": {"linear": 11.8, "between fields of ±1 MV/cm": 11.8}}}}, "r²SCAN+rVV10_structure_of_the_polar_phase": {"cell_A": [[10.521, 0.0, 0.0], [0.0, 10.12, 0.0], [0.039, 0.026, 10.187]], "fractional_positions": {"Sc": "0.9844 0.9949 0.9973; 0.7762 0.4706 0.7390", "Zr": "0.9838 0.9908 0.5030; 0.0132 0.7577 0.7548; 0.0162 0.7601 0.2503; 0.9816 0.4923 0.9976; 0.9846 0.4923 0.4987; 0.0166 0.2557 0.7521; 0.0161 0.2575 0.2471; 0.7662 0.9885 0.7506; 0.7685 0.9949 0.2526; 0.7435 0.7676 0.0169; 0.7355 0.7568 0.5005; 0.7656 0.4917 0.2517; 0.7368 0.2578 0.0011; 0.7349 0.2564 0.4983; 0.4855 0.9922 0.9958; 0.4843 0.9955 0.4966; 0.4983 0.7646 0.7401; 0.5139 0.7591 0.2494; 0.4878 0.4914 0.0020; 0.4870 0.4898 0.5025; 0.5178 0.2601 0.7517; 0.5149 0.2593 0.2495; 0.2595 0.9940 0.7501; 0.2646 0.9915 0.2475; 0.2323 0.7596 0.0009; 0.2313 0.7581 0.4992; 0.2666 0.4897 0.7512; 0.2657 0.4917 0.2502; 0.2330 0.2591 0.0026; 0.2338 0.2586 0.4992", "O": "0.8620 0.8539 0.8771; 0.8821 0.8524 0.6269; 0.8667 0.8567 0.3771; 0.8835 0.8576 0.1295; 0.9125 0.5967 0.8250; 0.8177 0.5884 0.5679; 0.9334 0.5913 0.3202; 0.8161 0.5923 0.0733; 0.8717 0.3478 0.8741; 0.8864 0.3513 0.6224; 0.8653 0.3562 0.3735; 0.8844 0.3595 0.1242; 0.9335 0.0861 0.8128; 0.8138 0.0865 0.5696; 0.9334 0.0924 0.3247; 0.8181 0.0935 0.0746; 0.6172 0.8615 0.8728; 0.6301 0.8931 0.6248; 0.6148 0.8925 0.3746; 0.6346 0.8996 0.1254; 0.5742 0.6533 0.5849; 0.6826 0.6605 0.3212; 0.5733 0.6590 0.0689; 0.6214 0.3983 0.8734; 0.6350 0.3880 0.6230; 0.6157 0.3944 0.3744; 0.6348 0.3928 0.1255; 0.6800 0.1519 0.8258; 0.5657 0.1592 0.5704; 0.6815 0.1600 0.3206; 0.5650 0.1603 0.0684; 0.3603 0.8577 0.8711; 0.3786 0.8601 0.6195; 0.3643 0.8559 0.3716; 0.3872 0.8568 0.1206; 0.4430 0.5929 0.8232; 0.3226 0.5963 0.5768; 0.4340 0.5923 0.3245; 0.3200 0.5927 0.0725; 0.3691 0.3567 0.8753; 0.3853 0.3568 0.6255; 0.3666 0.3576 0.3758; 0.3836 0.3564 0.1256; 0.4361 0.0856 0.8153; 0.3150 0.0914 0.5685; 0.4335 0.0909 0.3186; 0.3195 0.0893 0.0666; 0.1141 0.8926 0.8749; 0.1314 0.8929 0.6252; 0.1152 0.8946 0.3756; 0.1369 0.8906 0.1269; 0.1802 0.6557 0.8219; 0.0673 0.6579 0.5734; 0.1823 0.6581 0.3228; 0.0655 0.6592 0.0698; 0.1171 0.3961 0.8744; 0.1363 0.3947 0.6248; 0.1156 0.3930 0.3736; 0.1345 0.3967 0.1244; 0.1856 0.1626 0.8206; 0.0672 0.1589 0.5702; 0.1849 0.1604 0.3181; 0.0693 0.1609 0.0704"}}, "run_times": ["one phase's search with PET-MAD, and its r²SCAN+rVV10 relaxations in our DFT code, 6 runs (95 atoms): 505 to 1,779 s each on 4 vCPUs (AMD EPYC).", "one phase's r²SCAN+rVV10 relaxations in our DFT code as a clamped film, with starts and steps from PET-MAD, 3 runs (95 atoms): 224 to 244 s each on 4 vCPUs (AMD EPYC).", "r²SCAN+rVV10 relaxations and responses to fields and strains, for 3 phases, in our DFT code (95 atoms): 5,080 s on 16 vCPUs (Intel Xeon Platinum 8488C).", "the phases relaxed again in r²SCAN, in our DFT code, with steps from PET-MAD (95 atoms): 510 s on 8 vCPUs (Intel Xeon).", "r²SCAN relaxations and responses to fields and strains, for 3 phases, in our DFT code (95 atoms): 3,029 s on 16 vCPUs (AMD EPYC 9755).", "the phases relaxed again in PBEsol, in our DFT code, with steps from PET-MAD (95 atoms): 145 s on 8 vCPUs (Intel Xeon).", "PBEsol relaxations and responses to fields and strains, for 3 phases, in our DFT code (95 atoms): 1,376 s on 16 vCPUs (Intel Xeon 6975P-C).", "the phases relaxed again in LDA, in our DFT code, with steps from PET-MAD (95 atoms): 192 s on 8 vCPUs (AMD EPYC 9755).", "LDA relaxations and responses to fields and strains, for 3 phases, in our DFT code (95 atoms): 1,227 s on 16 vCPUs (Intel Xeon 6975P-C).", "HSE06 single points in our DFT code, with a search for lower electronic states (95 atoms): 738 s on 16 vCPUs (Intel Xeon)."]}